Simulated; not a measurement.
{"property": "core-level binding energies and their shifts (XPS)", "surface": "bare NiSi(010), in the setting Pnma, whose b is the shortest axis", "species": "HfI4 (hafnium tetraiodide), after a reaction on the surface. It is split into HfI2 (bonded to the surface's Ni and Si), I (bonded to the surface's Ni) and I (bonded to the surface's Si). Within the adsorbate 2 Hf–I bonds opened.", "structure_from": "r²SCAN+rVV10 in our DFT code relaxed it, after a search with a learned potential. That search was for the whole adsorbate and met this product on the way, so other products may lie lower, and the barrier to it wasn't calculated. In that functional it lies at -3.32 eV from the clean slab and the free adsorbate.", "series": ["Core levels of the products of the adsorption of compounds of Hf on bare NiSi(010), in the setting Pnma, whose b is the shortest axis, changing the ligands", "Core levels of the products of the adsorption of the compounds MI4 on bare NiSi(010), in the setting Pnma, whose b is the shortest axis, changing the central atom M", "Core levels of the products of the adsorption of HfI4 on bare silicides and aluminides, changing the compound"], "slab": "The slab was cut from the bulk crystal, with 5 atomic layers. The lowest 2 are held at the bulk's places. Here its cell has 40 Ni, 40 Si, Hf and 4 I in all, on 1.13 nm², which makes 0.89 of the added species per nm². This five-layer slab takes a (1×2) distortion of up to 0.5 Å, which is calculated and not a measured one, and an adsorbate can change it. The clean face is metastable, as a rearranged form of a slab of 80 atoms lies about 0.1 eV lower in r²SCAN+rVV10.", "definition": "A binding energy is the energy that takes one electron out of that atom's core shell, with the other electrons relaxed and the nuclei held, as in the main line of an X-ray photoelectron spectrum (XPS). It counts from the Fermi level. For a shift from a gas, the clean face's work function is added. A shift is this line less the other, so that a positive one is a higher binding energy. Its initial-state part is the change in the depth of the shell's Kohn–Sham level without a hole, and its final-state part is the rest, which is negative where the hole is better screened. Satellites, multiplets and vibrations are left out.", "method": "Plane-wave PAW DFT in VASP 6.6.1, in r²SCAN, RPBE and PBEsol, all on that one structure, with a cutoff of 450 eV, real-space projectors, Gaussian smearing of 0.15 eV, a shifted 3×3 mesh, and the Coulomb kernel cut off across the vacuum. The PAW files are Ni, Si_GW, Hf_sv_GW and I. Each energy is the difference of two self-consistent total energies, with and without the hole (ΔSCF). The hole is spherical and has no spin, and the rest of the core is frozen. The runs have no spin. The electron goes to the Fermi level. Our own classical correction, for a charge and its mirror image with the calculated dipole, takes out the repulsion of the hole's periodic images. Charges are Bader's, from critic2, and count the hole's own. They're only a rough guide to a shift, since a hole makes its atom's basin swell, and the border between two atoms of one element moves easily. So a species' gain of Bader electrons overstates what the hole draws from the slab, most of all where its atom is bonded to the surface. A bond here is a distance within about 0.4 Å of the sum of two covalent radii.", "scale": "The calculation gives only differences, so each functional is made to match one measured line of each element, which no shift depends on: Hf 4f7/2 at 14.2 eV from the Fermi level in hafnium (as given by the X-Ray Data Booklet); I 3d5/2 at 627.56 eV in HI gas (as given by Beach, 1985); Ni 2p3/2 at 852.8 eV from the Fermi level in NiAl (as given by Hsu et al., 1988); Si 2p3/2 at 107.1 eV in SiH4 gas (our estimate from the 107.3 eV that Ozaki et al., 2016 give for Si 2p, which we take for the doublet's centre).", "known_errors": "Our lab check was on faces of metals, clean and with atoms or small molecules. r²SCAN missed 19 measured shifts of the substrate's own top atoms by 0.07 eV on average, or 20% of their mean size (RPBE by 0.06 eV and PBEsol by 0.06 eV), and by 0.1 at most, and had the right sign in 15 of the 15 of 0.2 eV or more. It missed 34 binding energies by 0.20 eV on average, or 0.05% (RPBE by 0.26 eV and PBEsol by 0.27 eV), and by 0.7 at most. In a change of those from one species or surface to another it missed by 0.29 eV, or 23% of the changes' mean size. That met our own marks. It had no case like this one, with such a species on this sort of substrate, so these values' errors may be larger. A transition metal's own line in a compound is less sure: r²SCAN missed 6 measured shifts of Ti, Cr, Fe and Co between gases by 0.45 eV on average, or 18% (HSE06 by 0.30 eV). The scale of Hf and Ni is set in a metallic crystal, and carries over to other materials less well. On such scales r²SCAN's binding energies of gases were off from measurements by -0.1 to +0.1 eV for Sn, -1.2 to -0.3 eV for Ti, -1.1 to -0.3 eV for Cr, +0.3 to +0.4 eV for Fe and +0.2 to +0.9 eV for Co (at most 0.3%), and no other element was tested. A distance between such a line and another element's has that error too, and shifts between like compounds should be surer. On the molecules by which we chose the PAW files, r²SCAN's shifts differed on average from those of all-electron PySCF, whose whole core relaxes, by 0.04 eV for Hf (2%; 3 molecules; 0.25 eV in the final-state part alone), 0.05 eV for I (1%; 3 molecules; 0.32 eV in the final-state part alone), 0.08 eV for Ni (8%; 3 molecules; 0.23 eV in the final-state part alone) and 0.18 eV for Si (7%; 6 molecules; 0.11 eV in the final-state part alone). In tests on Al, Cu or Ru, a line moved by 0.02 eV on average and 0.07 at most with the holes twice as far apart, at the same coverage (6 holes, in PBEsol); by 0.01 eV on average and 0.02 at most with a finer k-mesh (6 holes, in PBEsol); by 0.04 eV on average and 0.14 at most with a cutoff of 600 eV and exact projectors (6 holes, in r²SCAN). At the top of a tall species the holes' distance moved one by 0.11 eV. No thicker slab of a metal was tested. No shift of a surface species from a free molecule was checked against measurements, and such a one also has the error of the face's vacuum level. The lines are for this coverage, and include the field of the species in the other cells. In three PBEsol tests outside metals, a quarter of the coverage moved a line by 0.14 to 0.37 eV, or 14 to 27% of the species' change to the vacuum level. A line also depends on its structure: bonds 0.02 Å shorter moved one molecule's Hf 4f by 0.22 eV.", "not_calculated": "The lines of 4 further sorts of atom in or beside the species.", "substrate": {"about": "Its own lines are of a hole in a supercell of 96 atoms of the bulk crystal, at the slab's calculated lattice. The scales' crystals have lattices of their own, so even a pure metal's line can differ a little from the one that sets its scale.", "binding_energy_eV": {"Ni 2p3/2": {"r²SCAN": 853.74, "RPBE": 853.68, "PBEsol": 853.66}, "Si 2p3/2": {"r²SCAN": 99.57, "RPBE": 99.68, "PBEsol": 99.77}}, "clean_face's_work_function_eV": {"r²SCAN": 4.72, "RPBE": 4.54, "PBEsol": 4.73}, "work_function_with_the_species_in_r²SCAN_eV": 4.88}, "lines": [{"line": "Hf 4f7/2", "atom": "Hf1", "which_is": "Hf in HfI2, bonded to 2 I, and to 3 Si and 3 Ni of the surface", "atoms_like_it_with_itself": 1, "bond_lengths_ang": {"I": [2.78, 2.85], "surface Si": [2.52, 2.56, 2.94], "surface Ni": [2.81, 2.99, 3.06]}, "height_over_the_clean_face's_outermost_heavy_atom_ang": 1.2, "binding_energy_eV": {"r²SCAN": 14.93, "RPBE": 14.86, "PBEsol": 14.83}, "shifts": [{"from": "free HfI4's Hf bonded to 4 I", "eV": {"r²SCAN": -3.65, "RPBE": -3.52, "PBEsol": -3.39}, "initial-state_part_in_r²SCAN_eV": -1.28, "final-state_part_in_r²SCAN_eV": -2.37}], "in_r²SCAN": {"bader_charge_without_and_with_the_hole_e": [1.6, 1.09], "species'_gain_of_bader_electrons_with_the_hole": 1.38, "correction_for_the_hole's_images_already_included_eV": 0.0}}, {"line": "I 3d5/2", "atom": "I2", "which_is": "I, bonded to Si of the surface", "atoms_like_it_with_itself": 1, "bond_lengths_ang": {"surface Si": [2.58]}, "height_over_the_clean_face's_outermost_heavy_atom_ang": 2.2, "binding_energy_eV": {"r²SCAN": 619.22, "RPBE": 619.28, "PBEsol": 619.3}, "shifts": [{"from": "free HfI4's I bonded to Hf", "eV": {"r²SCAN": -2.35, "RPBE": -2.41, "PBEsol": -2.29}, "initial-state_part_in_r²SCAN_eV": 0.06, "final-state_part_in_r²SCAN_eV": -2.41}], "in_r²SCAN": {"bader_charge_without_and_with_the_hole_e": [-0.43, 0.01], "species'_gain_of_bader_electrons_with_the_hole": 0.68, "correction_for_the_hole's_images_already_included_eV": -0.01}}, {"line": "I 3d5/2", "atom": "I3", "which_is": "I, bonded to 2 Ni of the surface", "atoms_like_it_with_itself": 1, "bond_lengths_ang": {"surface Ni": [2.58, 2.64]}, "height_over_the_clean_face's_outermost_heavy_atom_ang": 2.3, "binding_energy_eV": {"r²SCAN": 618.86, "RPBE": 618.98, "PBEsol": 619.01}, "shifts": [{"from": "free HfI4's I bonded to Hf", "eV": {"r²SCAN": -2.72, "RPBE": -2.71, "PBEsol": -2.58}, "initial-state_part_in_r²SCAN_eV": -0.19, "final-state_part_in_r²SCAN_eV": -2.53}], "in_r²SCAN": {"bader_charge_without_and_with_the_hole_e": [-0.3, 0.05], "species'_gain_of_bader_electrons_with_the_hole": 0.74, "correction_for_the_hole's_images_already_included_eV": -0.01}}, {"line": "I 3d5/2", "atom": "I4", "which_is": "I in HfI2, bonded to Hf, and to Ni of the surface", "atoms_like_it_with_itself": 2, "bond_lengths_ang": {"Hf": [2.85], "surface Ni": [2.81]}, "height_over_the_clean_face's_outermost_heavy_atom_ang": 2.6, "binding_energy_eV": {"r²SCAN": 619.3, "RPBE": 619.39, "PBEsol": 619.41}, "shifts": [{"from": "free HfI4's I bonded to Hf", "eV": {"r²SCAN": -2.28, "RPBE": -2.29, "PBEsol": -2.18}, "initial-state_part_in_r²SCAN_eV": -0.08, "final-state_part_in_r²SCAN_eV": -2.2}], "in_r²SCAN": {"bader_charge_without_and_with_the_hole_e": [-0.47, 0.02], "species'_gain_of_bader_electrons_with_the_hole": 0.7, "range_of_the_like_atoms'_initial-state_shifts_from_this_one_eV": [0.0, 0.17], "correction_for_the_hole's_images_already_included_eV": -0.02}}, {"line": "Ni 2p3/2", "atom": "Ni5", "which_is": "surface Ni bonded to 4 Si, and to I and Hf of the species", "atoms_like_it_with_itself": 1, "bond_lengths_ang": {"Si": [2.28, 2.29, 2.37, 2.38], "species I": [2.69], "species Hf": [2.81]}, "height_over_the_clean_face's_outermost_heavy_atom_ang": 0.2, "binding_energy_eV": {"r²SCAN": 853.02, "RPBE": 852.99, "PBEsol": 852.99}, "shifts": [{"from": "the substrate's own line", "eV": {"r²SCAN": -0.72, "RPBE": -0.69, "PBEsol": -0.68}, "initial-state_part_in_r²SCAN_eV": -0.69, "final-state_part_in_r²SCAN_eV": -0.03}], "in_r²SCAN": {"bader_charge_without_and_with_the_hole_e": [-0.45, -0.07], "correction_for_the_hole's_images_already_included_eV": 0.0}}, {"line": "Si 2p3/2", "atom": "Si6", "which_is": "surface Si bonded to 6 Ni, and to Hf of the species", "atoms_like_it_with_itself": 1, "bond_lengths_ang": {"Ni": [2.31, 2.33, 2.37, 2.39, 2.41, 2.43], "species Hf": [2.94]}, "height_over_the_clean_face's_outermost_heavy_atom_ang": -1.4, "binding_energy_eV": {"r²SCAN": 99.5, "RPBE": 99.61, "PBEsol": 99.7}, "shifts": [{"from": "the substrate's own line", "eV": {"r²SCAN": -0.07, "RPBE": -0.07, "PBEsol": -0.06}, "initial-state_part_in_r²SCAN_eV": -0.08, "final-state_part_in_r²SCAN_eV": 0.01}], "in_r²SCAN": {"bader_charge_without_and_with_the_hole_e": [0.33, -0.45], "correction_for_the_hole's_images_already_included_eV": 0.0}}, {"line": "Ni 2p3/2", "atom": "Ni7", "which_is": "surface Ni bonded to 6 Si, and to Hf of the species", "atoms_like_it_with_itself": 2, "bond_lengths_ang": {"Si": [2.33, 2.34, 2.36, 2.43, 2.49, 2.49], "species Hf": [3.06]}, "height_over_the_clean_face's_outermost_heavy_atom_ang": -1.3, "binding_energy_eV": {"r²SCAN": 853.18, "RPBE": 853.14, "PBEsol": 853.14}, "shifts": [{"from": "the substrate's own line", "eV": {"r²SCAN": -0.56, "RPBE": -0.53, "PBEsol": -0.52}, "initial-state_part_in_r²SCAN_eV": -0.46, "final-state_part_in_r²SCAN_eV": -0.1}], "in_r²SCAN": {"bader_charge_without_and_with_the_hole_e": [-0.4, -0.02], "range_of_the_like_atoms'_initial-state_shifts_from_this_one_eV": [0.0, 0.13], "correction_for_the_hole's_images_already_included_eV": 0.0}}, {"line": "Ni 2p3/2", "atom": "Ni8", "which_is": "surface Ni bonded to 4 Si, and to I of the species", "atoms_like_it_with_itself": 2, "bond_lengths_ang": {"Si": [2.23, 2.25, 2.28, 2.36], "species I": [2.81]}, "height_over_the_clean_face's_outermost_heavy_atom_ang": 0.2, "binding_energy_eV": {"r²SCAN": 852.9, "RPBE": 852.86, "PBEsol": 852.86}, "shifts": [{"from": "the substrate's own line", "eV": {"r²SCAN": -0.84, "RPBE": -0.82, "PBEsol": -0.81}, "initial-state_part_in_r²SCAN_eV": -0.84, "final-state_part_in_r²SCAN_eV": 0.0}], "in_r²SCAN": {"bader_charge_without_and_with_the_hole_e": [-0.43, -0.04], "correction_for_the_hole's_images_already_included_eV": 0.0}}], "agreement_of_the_functionals": {"shifts_whose_sign_they_agree_on": 7, "shifts_whose_sign_they_disagree_on": 0, "other_shifts_within_0.1_eV_of_zero_in_one_or_more": 1, "their_mean_span": "0.09 eV, or 6% of the shifts' mean size"}, "clean_face's_top_atoms'_binding_energies_in_r²SCAN_eV": ["Si bonded to 4 Ni and Si, 0.0 Å deep: 98.99", "Ni bonded to 4 Si, 0.0 Å deep: 852.90", "Si bonded to 5 Ni, 0.0 Å deep: 99.49", "Ni bonded to 5 Si, 0.1 Å deep: 852.82", "Ni bonded to 6 Si, 1.4 Å deep: 853.49", "Si bonded to 6 Ni and Si, 1.7 Å deep: 99.35", "Ni bonded to 6 Si, 2.0 Å deep: 853.55"], "structure": {"about": "In Å, with z along the outward normal. The atoms with lines are numbered, and the rest of the species and the slab's nearest atoms follow.", "cell_ang": [[10.179, 0.0, 0.0], [0.0, 11.095, 0.0], [0.0, 0.0, 20.0]], "atoms": ["Hf1 0.00 0.00 0.00", "I2 4.51 0.00 0.99", "I3 2.60 -3.55 1.10", "I4 -1.43 -2.06 1.37", "Ni5 1.47 2.17 -1.02", "Si6 -0.02 1.29 -2.64", "Ni7 1.60 -0.38 -2.58", "Ni8 -1.11 -3.38 -1.09", "I 1.04 2.00 1.63", "Si -0.13 -4.35 -2.85", "Si 0.75 -2.11 -1.24", "Si 2.36 3.11 -2.90", "Si -2.57 -2.55 -2.65", "Si 3.22 0.70 -1.14", "Ni -1.08 2.86 -1.31", "Si 0.63 -1.46 -4.42", "Si -1.85 -5.62 -1.25", "Si 0.67 4.39 -1.30", "Ni -1.08 2.38 -4.48", "Ni 1.45 1.72 -4.49", "Ni -0.95 -0.95 -2.67", "Si 3.11 0.20 -4.47", "Si 2.57 -2.66 -2.71", "Si -2.12 0.65 -1.20", "Ni 4.08 -0.92 -2.73", "Ni 3.96 -3.58 -1.10", "Ni 1.50 -4.35 -1.17", "Ni -3.64 -4.17 -1.37", "Ni 4.01 2.95 -1.40", "Si -1.92 0.19 -4.44", "Si -2.66 3.12 -2.92", "Si 5.58 -2.01 -1.28", "Si 0.61 3.85 -4.65"]}, "run_times": ["the ground state of a slab in VASP, in PBEsol and then RPBE and then r²SCAN (85 atoms): 3,714 s on 16 vCPUs (Intel Xeon).", "a core hole of a slab in VASP, in PBEsol and then RPBE and then r²SCAN, 8 runs (85 atoms): 1,800 to 2,827 s each on 16 vCPUs (AMD EPYC, Intel Xeon)."]}